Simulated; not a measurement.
{"formula": "Nd4InSbS9", "space_group": "P4_32_12", "property": "relaxed structure and ground state", "method": {"name": "AM05", "program": "VASP 6.6.1", "in_general": "The crystal is relaxed with density functional theory in VASP, a plane-wave PAW code, using AM05, a GGA functional, with spin. DFT starts from a learned potential's guess (PET-MAD or PET-OMat) where that lies near the starting structure, and from the starting structure too where the guess goes far. A few collinear magnetic orders are tried wherever a moment survives, and the relaxation keeps the starting symmetry unless such an order lowers it. All this is at 0 K, for perfectly ordered crystals, without zero-point energy, spin–orbit coupling, a Hubbard U or long-range dispersion forces. VASP gives the energies, forces and stresses, and our own optimiser moves the atoms and the cell, with the stress corrected for the finite cutoff.", "caveats": ["Holding 4f in the core can leave false steps in formation energy against La and Lu, which keep it in the valence. We haven't measured them in AM05. A frozen 4f shell overstates the lanthanides' contraction. In our r²SCAN tests against measured cells, insulators' volumes were typically 2% too large with Pr or Nd and 1 to 2% too small with Dy to Tm, against 0.5% too large with Y, La or Lu.", "Our PAW files hold the 4f electrons of Nd in the core, as those of a trivalent ion, so its 4f moments and levels are left out unless a method treats that shell by name."]}, "notes": ["Nd is calculated as trivalent, with its 4f electrons held in the core, so their moment and levels are left out.", "Holding 4f in the core can leave false steps in formation energy against La and Lu, which keep it in the valence. We haven't measured them in AM05. A frozen 4f shell overstates the lanthanides' contraction. In our r²SCAN tests against measured cells, insulators' volumes were typically 2% too large with Pr or Nd and 1 to 2% too small with Dy to Tm, against 0.5% too large with Y, La or Lu."], "values": {"volume_Å3_per_atom": 23.48, "density_g_per_cm3": 5.2, "band_gap_eV": 2.13, "least_direct_gap_eV": 2.13, "magnetic_order_without_4f_moments": "none"}, "structure": {"cell": {"a": 10.077, "c": 27.745}, "sites": [["Nd", "8b", -0.0009, 0.2335, 0.3007], ["Nd", "8b", 0.0095, 0.3486, 0.4473], ["Nd", "8b", 0.0578, 0.7255, 0.5929], ["Nd", "8b", 0.0595, 0.2743, 0.5886], ["In", "8b", 0.0126, 0.7962, 0.4535], ["Sb", "8b", 0.0128, 0.1404, 0.8061], ["S", "4a", 0.1967, 0.1967, 0], ["S", "4a", 0.8198, 0.8198, 0], ["S", "8b", -0.0006, 0.4958, 0.7818], ["S", "8b", 0.0055, 0.6013, 0.4008], ["S", "8b", 0.0033, 0.9884, 0.3975], ["S", "8b", 0.0123, 0.1736, 0.7116], ["S", "8b", 0.023, 0.808, 0.6998], ["S", "8b", 0.177, 0.7008, 0.8738], ["S", "8b", 0.1891, 0.2986, 0.3721], ["S", "8b", 0.2006, 0.7939, 0.9932]], "relaxed_in": "AM05", "starting_structure": "a measured one from the Crystallography Open Database", "before_relaxation": {"space_group": "P4_32_12", "cell": {"a": 10.072, "c": 27.829}, "sites": [["Nd", "8b", 0.0016, 0.233, 0.3007], ["Nd", "8b", 0.0103, 0.3494, 0.4472], ["Nd", "8b", 0.0562, 0.7277, 0.5924], ["Nd", "8b", 0.0597, 0.2756, 0.5883], ["In", "8b", 0.013, 0.7957, 0.4531], ["Sb", "8b", 0.0092, 0.1414, 0.8054], ["S", "4a", 0.193, 0.193, 0], ["S", "4a", 0.8165, 0.8165, 0], ["S", "8b", 0.001, 0.4967, 0.7814], ["S", "8b", 0.0036, 0.6021, 0.401], ["S", "8b", 0.0047, 0.9904, 0.3989], ["S", "8b", 0.0099, 0.1771, 0.7112], ["S", "8b", 0.02, 0.812, 0.7003], ["S", "8b", 0.1766, 0.7015, 0.8736], ["S", "8b", 0.1899, 0.2981, 0.372], ["S", "8b", 0.1975, 0.7934, 0.9943]]}}, "measured": ["The calculation began from the structure of COD 4117408 (Zhao et al., Journal of the American Chemical Society, 2012, doi:10.1021/ja2109008)."], "notes_on_the_results": {"notes": ["Relaxed Nd₄InSbS₉: space group P4_32_12, 120 atoms in the primitive cell, 23.48 Å³ per atom, 5.20 g/cm³", "Neighbours: Nd1 has 8 S (6 at 2.77 to 2.87 and 2 at 3.43 to 3.44 Å) [1 more S at 3.65 Å]. Nd2 has 8 S (6 at 2.79 to 2.86 and 2 at 3.62 to 3.65 Å) [1 more S at 3.89 Å]. Nd3 has 8 S (7 at 2.78 to 3.10 and 1 at 3.72 Å). Nd4 has 7 S (6 at 2.78 to 2.90 and 1 at 3.59 Å) [1 more S at 3.79 Å]. In has 4 S (2 at 2.45, 1 at 2.47 and 1 at 2.49 Å) [InS₄ tetrahedron, angles 104 to 113°]. Sb has 4 S at 2.45 to 2.85 Å [SbS₄, all to one side, with angles of 78 to 160°]. S1 has 2 In at 2.47 Å (109° apart) and 4 Nd (2 at 3.43 and 2 at 3.72 Å). S2 has 4 Nd (2 at 2.82 and 2 at 2.90 Å). S3 and S9 have 4 Nd at 2.78 to 2.89 Å. S4 has 1 In at 2.45 Å and 3 Nd (1 at 2.84, 1 at 2.85 and 1 at 2.86 Å). S5 has 1 In at 2.49 Å, 2 Nd at 2.85 and 2.90 Å and 1 Sb at 2.85 Å. S6 has 2 Sb at 2.48 and 2.64 Å and 3 Nd (1 at 2.86, 1 at 3.59 and 1 at 3.62 Å). S7 has 1 Sb at 2.45 Å and 3 Nd (1 at 2.84, 1 at 2.87 and 1 at 3.10 Å). S8 has 4 Nd at 2.77 to 2.82 Å. S10 has 1 In at 2.45 Å and 3 Nd (1 at 2.86, 1 at 2.91 and 1 at 3.44 Å). The shortest Nd–Sb distance is 3.77 Å, Sb–Sb 3.80 Å and Nd–In 3.92 Å.", "Elemental S couldn't be calculated in AM05, so there is no formation energy.", "Magnetism: no moments survive from a start with parallel spins. Nd's 4f moment is left out, since its 4f electrons are held in the core.", "Band gap (AM05): 2.13 eV, direct, at Γ."]}, "run_times": {"this_calculation": ["The learned potential PET-OMat, first guess at the structure, which DFT may not use (120 atoms): 18 s on 4 vCPUs (Intel Xeon).", "VASP, AM05 single point, 2 runs (120 atoms): 99 min (4 k-points, spin-polarised, light settings) and 3.1 h (18 k-points) on 32 vCPUs.", "The learned potential PET-OMat, finite-difference Hessian to precondition DFT's relaxation (120 atoms): 39 s on 4 vCPUs (AMD EPYC).", "VASP, AM05 relaxation (120 atoms, 4 k-points, 4 steps): 3.2 h on 32 vCPUs (Intel Xeon).", "VASP, AM05 single point with band energies (120 atoms, 9 k-points, bands at 32 k-points): 8.8 h on 32 vCPUs (Intel Xeon).", "Together these used 538 vCPU-hours."]}}